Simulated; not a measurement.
{"formula": "BaCd11", "space_group": "I4_1/amd", "property": "orbital make-up of the electronic states", "method": {"name": "r²SCAN, with Löwdin's projections of the states", "program": "our DFT code", "known_error": "In our tests on 61 crystals, our DFT code and VASP agreed within 0.05 eV on a centre and 1 point on a share nine times in ten, but another choice of orbitals often changes a share by 10 to 60% of itself, and typically moves a centre by 0.1 eV, or by 0.3 for an early metal's d and 0.7 for a metal's p."}, "notes": ["Our DFT code projects the states on free atoms' orbitals, made orthogonal by Löwdin's method, and our own script averages over energy, so counts and shares are approximate.", "A shell's centre is the mean energy of the middle 80% of its filled states, over all its element's atoms, and its marks are the means around their 10% and 90% points. Its count includes its share of the bonds, so a formally empty shell has one too.", "In our tests against measurement (in arXiv:1505.05245 and arXiv:2007.11150), r²SCAN put the d states of Zn and Cd 1.6 to 3.2 eV too high.", "Energies are from the Fermi level, and states are counted down to −17 eV. A shell may have gaps between its marks, so its centre is a mean and needn't be a level. Weight in a distant band can pull a mark far out, and the centre too.", "Densities of states are of both spins, and are converged to about 5%, except beside narrow peaks and in dips. Those at the Fermi level are averaged over about 0.1 eV, so beside a steep edge they take in its tail.", "The empty d shell of Ba is projected on for the shares, and not for the counts.", "The d shell of Ba is wide enough to take in part of the neighbours' states, so its weight at the Fermi level can be too high.", "These states are calculated without spin–orbit coupling, which would split Ba 5p."], "caution": "Some of these results are doubtful; see the notes after them.", "values": {"filled_shells": {"Ba 5p": {"electrons_per_atom": 6.0, "centre_eV": -14.14, "lower_mark_eV": -14.2, "upper_mark_eV": -14.1}, "Cd 4d": {"electrons_per_atom": 10.0, "centre_eV": -9.42, "lower_mark_eV": -10.1, "upper_mark_eV": -8.8}}, "states_at_the_fermi_level_per_eV_per_atom": 0.2, "mean_states_per_eV_per_atom_in_ranges_from_the_fermi_level": {"−1.5 to 0 eV": 0.34, "−0.3 to 0 eV": 0.24, "0 to 0.3 eV": 0.22, "0 to 1.5 eV": 0.31}, "shares_at_the_fermi_level_percent": {"Ba 5d": 21, "Cd 4d": 1, "the rest": 77}, "states_at_the_fermi_level_per_eV_per_atom_of_its_element": {"Ba 5d": 0.52, "Cd 4d": 0.003}}, "structure": {"origin_choice": 2, "cell": {"a": 12.045, "c": 7.777}, "sites": [["Ba", "4a", 0, 0.75, 0.125], ["Cd", "4b", 0, 0.25, 0.375], ["Cd", "8d", 0, 0, 0.5], ["Cd", "32i", 0.1213, 0.0447, 0.1767]], "relaxed_in": "r²SCAN", "starting_structure": "a calculated one from the Materials Project"}, "ground_state": {"method": "r²SCAN", "program": "our DFT code", "energy_above_hull_meV_per_atom": 0, "magnetic_order": "none"}, "notes_on_the_results": {"notes": ["Within 1.5 eV of the Fermi level the density of states, per eV and atom and averaged over about 0.1 eV, is highest (0.48) at −0.90 eV. Within 1.5 eV of the Fermi level it is lowest (0.20) at +0.10 eV.", "The rest of the states lies in shells that aren't named, such as most elements' outer s, or in no orbital, as between the atoms. At the Fermi level it is so large that the named shells are a poor description. Most metals' empty p shells aren't projected on, so their neighbours' counts and shares take in part of that weight.", "The remaining notes are on the crystal's structure and ground state.", "Learned potentials relaxed some other structures of this formula and put them higher, and DFT didn't calculate them, so one may still be lower."]}, "run_times": {"this_property": ["Our DFT code, r²SCAN single point with density of states, 2 runs (24 atoms, 6×6×6 k-mesh, 10×10×10 k-mesh for the density of states): 90 s to 1.9 min each on 16 vCPUs (AMD EPYC).", "Of these, the runs added for the analysis of the shells (methods run: r²SCAN) used 24 vCPU-minutes.", "Of these, the runs added for the analysis of the Fermi level (methods run: r²SCAN) used 31 vCPU-minutes.", "A calculation may also rest on runs that weren't added for it."]}}